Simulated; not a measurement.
{"formula": "ZnV2O6", "space_group": "C2/m", "property": "orbital make-up of the electronic states", "method": {"name": "r²SCAN, with Löwdin's projections of the states", "program": "our DFT code", "known_error": "In our tests on 61 crystals, our DFT code and VASP agreed within 0.05 eV on a centre and 1 point on a share nine times in ten, but another choice of orbitals often changes a share by 10 to 60% of itself, and typically moves a centre by 0.1 eV, or by 0.3 for an early metal's d and 0.7 for a metal's p."}, "notes": ["Our DFT code projects the states on free atoms' orbitals, made orthogonal by Löwdin's method, and our own script averages over energy, so counts and shares are approximate.", "A shell's centre is the mean energy of the middle 80% of its filled states, over all its element's atoms, and its marks are the means around their 10% and 90% points. Its count includes its share of the bonds, so a formally empty shell has one too.", "What a shell has below the lowest energy that is counted, as in the 2s bands of N, O and F, is left out, so its count can be short.", "In our tests against measurement (in arXiv:1505.05245 and arXiv:2007.11150), r²SCAN put the d states of Zn and Cd 1.6 to 3.2 eV too high.", "Energies are from the valence-band top, and states are counted down to −12 eV, or −17 for Zn 3d. A shell may have gaps between its marks, so its centre is a mean and needn't be a level. Weight in a distant band can pull a mark far out, and the centre too.", "The shares of the highest filled and the lowest empty state are means over any states that are degenerate with them. Those within 0.3 eV can differ, since a flatter band nearby can outweigh that state.", "The rest of the states lies in shells that aren't named, such as most elements' outer s, or in no orbital, as between the atoms. Most metals' empty p shells aren't projected on, so their neighbours' counts and shares take in part of that weight.", "The remaining notes are on the crystal's structure and ground state.", "A measured crystal that otherwise matches it is reported with a distortion to a lower symmetry, which the calculated one lacks.", "In our tests on thirteen oxides of pentavalent V, the gap in r²SCAN was from 13% narrower than the measured one to 30% wider, and more often wider."], "values": {"filled_shells": {"Zn 3d": {"electrons_per_atom": 9.9, "centre_eV": -4.45, "lower_mark_eV": -5.3, "upper_mark_eV": -2.3}, "V 3d": {"electrons_per_atom": 2.9, "centre_eV": -3.48, "lower_mark_eV": -5.2, "upper_mark_eV": -1.6}, "O 2p": {"electrons_per_atom": 4.8, "centre_eV": -2.62, "lower_mark_eV": -5.1, "upper_mark_eV": -0.7}}, "shares_within_0.3_eV_of_the_valence_band_top_percent": {"O 2p": 87, "Zn 3d": 10, "V 3d": 2, "the rest": 1}, "shares_within_0.3_eV_of_the_conduction_band_bottom_percent": {"V 3d": 77, "O 2p": 16, "the rest": 6}, "shares_of_the_highest_filled_state_percent": {"O 2p": 89, "Zn 3d": 9, "V 3d": 1, "the rest": 1}, "shares_of_the_lowest_empty_state_percent": {"V 3d": 80, "O 2p": 13, "the rest": 7}}, "structure": {"cell": {"a": 9.265, "b": 3.478, "c": 6.632, "beta": 110.34}, "sites": [["Zn", "2a", 0, 0, 0], ["V", "4i", 0.1959, 0, 0.6607], ["O", "4i", 0.0379, 0, 0.7276], ["O", "4i", 0.3059, 0, 0.4325], ["O", "4i", 0.3458, 0, 0.8888]], "relaxed_in": "r²SCAN", "starting_structure": "a calculated one from the Materials Project"}, "ground_state": {"method": "r²SCAN", "program": "our DFT code", "energy_above_hull_meV_per_atom": 4, "magnetic_order": "none"}, "run_times": {"this_property": ["Our DFT code, r²SCAN single point with density of states (9 atoms, 256 k-points, 2,601-point k-mesh for the density of states): 36 s on 16 vCPUs (Intel Xeon)."]}}